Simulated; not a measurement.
{"formula": "RbLiCaI4", "space_group": "P2_1/m", "property": "Bader charges", "method": {"name": "r²SCAN+rVV10, with Bader's analysis of the density", "program": "our DFT code", "known_error": "In our tests on over 100 crystals, our DFT code's and VASP's mean charges of an element differed by 0.01 e in the median, and by about 0.3 e at most, in perchlorates, where our DFT code's match a calculation with all the electrons."}, "notes": ["A Bader charge is not an oxidation state: in a salt it's usually smaller, and in an alloy it also counts how the atoms share the space.", "Our own script averages the atoms' charges, and gives any maximum of the density on a bond between two like atoms of a non-metal or metalloid to those atoms.", "The values leave out spin–orbit coupling.", "The remaining notes are on the crystal's structure and ground state.", "The gap of a halide in r²SCAN+rVV10 is typically 25 to 35% too narrow, by our tests.", "With spin–orbit coupling a gap in r²SCAN+rVV10 is usually too narrow, so it needn't be nearer the real one than the gap without."], "structure": {"cell": {"a": 7.377, "b": 7.933, "c": 9.724, "beta": 109.26}, "sites": [["Rb", "2e", 0.2176, 0.25, 0.0497], ["Li", "2e", 0.7691, 0.25, 0.677], ["Ca", "2e", 0.2239, 0.25, 0.5565], ["I", "2e", 0.5323, 0.25, 0.4062], ["I", "2e", 0.5711, 0.25, 0.8613], ["I", "4f", 0.024, 0.5072, 0.7143]], "relaxed_in": "r²SCAN+rVV10", "starting_structure": "a calculated one from the Alexandria database"}, "values": {"mean_charges_e": {"Rb": 0.84, "Li": 0.88, "Ca": 1.56, "I": -0.82}, "mean_basin_volumes_Å3": {"Rb": 31.0, "Li": 3.8, "Ca": 15.7, "I": 54.4}}, "ground_state": {"method": "r²SCAN+rVV10", "program": "our DFT code", "energy_above_hull_meV_per_atom": 57, "magnetic_order": "none"}, "run_times": {"this_property": ["Our DFT code, r²SCAN+rVV10 single point with Bader charges (14 atoms, 72 k-points): 21 s on 16 vCPUs (Intel Xeon)."]}}